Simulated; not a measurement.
{"formula": "Al(OH)3", "space_group": "P2_1/c", "property": "phonon spectrum", "method": {"name": "harmonic phonons by finite displacements in r²SCAN+rVV10", "program": "The DFT code for the forces and phonopy 4.13 for the interpolation, with our own scripts for the force constants and sums", "known_error": "In our tests of r²SCAN on insulators without moments, the highest optical frequency at Γ, without any longitudinal shift, was typically 1.3% from the measured one (91 crystals) and the entropy at 298 K 1.2% (62), with nine in ten within about 6 and 4%, but one soft polar mode was 30% too low."}, "notes": ["The force constants are from frozen waves at 8 distinct wavevectors, on a superlattice that is at least 10 Å across.", "The LO–TO splitting is from Born charges and ε∞ found by perturbation theory with r²SCAN.", "The optical frequencies at Γ are without the shift of the longitudinal modes.", "The sums over the modes are given whether or not the crystal survives to each temperature, and leave out anharmonicity and thermal expansion.", "An instability between the calculated wavevectors could be missed, as could a weak one to a uniform strain.", "The Debye temperature is that of a Debye spectrum with the same mean frequency, and can lie far from the usual one, which rests on the sound waves.", "The dispersion's lines are in the reciprocal axes of the conventional cell, and run from Γ up to the wave that doubles the primitive cell. A point with * is interpolated, which is least sure for the lowest branches, and can make a real mode imaginary. At ζ = 0 the longitudinal modes have their shift for that direction. Only the lowest and the highest modes are listed, and … stands for the rest.", "Wavevectors q are in the reciprocal axes of the conventional cell.", "The remaining notes are on the crystal's structure and ground state.", "A real form can lie above another if it is made at high pressure or temperature. DFT can also misrank two forms, as r²SCAN puts rutile above anatase, and hcp Co above bcc.", "The gap in r²SCAN+rVV10 is typically 20 to 30% too narrow, by our tests."], "caution": "Some of these results are doubtful; see the notes after them.", "values": {"has_imaginary_modes": null, "highest_frequency_cm-1": 3748, "optical_frequencies_at_gamma_cm-1": [42, 44, 117, 123, 147, 158, 180, 194, 211, 241, 245, 247, 251, 251, 254, 257, 266, 269, 270, 272, 280, 283, 287, 289, 290, 297, 301, 309, 314, 316, 318, 335, 339, 342, 344, 370, 374, 379, 380, 381, 386, 388, 391, 396, 408, 412, 419, 419, 423, 431, 432, 434, 442, 444, 448, 452, 453, 457, 463, 464, 468, 498, 498, 508, 517, 518, 523, 523, 528, 532, 534, 538, 546, 547, 548, 554, 556, 557, 569, 569, 572, 599, 600, 600, 604, 609, 615, 623, 624, 628, 628, 638, 655, 658, 682, 685, 710, 719, 750, 763, 774, 787, 824, 827, 828, 829, 836, 843, 845, 856, 864, 869, 874, 875, 903, 908, 922, 922, 926, 938, 939, 966, 1000, 1004, 1007, 1015, 1017, 1026, 1044, 1065, 1066, 1068, 1071, 1082, 1083, 1096, 1100, 1108, 1113, 1135, 1136, 3406, 3407, 3416, 3418, 3419, 3419, 3449, 3449, 3482, 3489, 3497, 3575, 3598, 3598, 3601, 3601, 3643, 3643, 3646, 3647, 3735, 3736, 3740, 3743], "highest_longitudinal_frequency_at_gamma_cm-1": 3748, "frequencies_at_zone_boundary_cm-1": {"q = (0, 0, 1/2)": [29, 29, 31, 31, 121, 121, 126, 126, 168, 168, 186, 186, 242, 242, 248, 248, 251, 251, 257, 257, 273, 273, 276, 276, 290, 290, 292, 292, 293, 293, 309, 309, 317, 317, 342, 342, 353, 353, 371, 371, 380, 380, 387, 387, 391, 391, 402, 402, 415, 415, 424, 424, 434, 434, 435, 435, 446, 446, 454, 454, 461, 461, 468, 468, 503, 503, 511, 511, 515, 515, 528, 528, 530, 530, 543, 543, 545, 545, 564, 564, 573, 573, 578, 578, 596, 596, 606, 606, 611, 611, 620, 620, 636, 636, 651, 651, 682, 682, 706, 706, 729, 729, 785, 785, 817, 817, 822, 822, 835, 835, 849, 849, 870, 870, 872, 872, 889, 889, 910, 910, 928, 928, 941, 941, 991, 991, 1003, 1003, 1016, 1016, 1034, 1034, 1064, 1064, 1069, 1069, 1082, 1082, 1101, 1101, 1109, 1109, 1135, 1135, 3407, 3407, 3419, 3419, 3427, 3427, 3451, 3451, 3490, 3490, 3576, 3576, 3598, 3598, 3601, 3601, 3643, 3643, 3647, 3647, 3736, 3736, 3741, 3741], "q = (1/2, 0, 1/2)": [54, 54, 82, 82, 105, 105, 142, 142, 144, 144, 180, 180, 229, 229, 240, 240, 251, 251, 254, 254, 261, 261, 264, 264, 284, 284, 291, 291, 315, 315, 322, 322, 347, 347, 353, 353, 363, 363, 371, 371, 380, 380, 385, 385, 388, 388, 391, 391, 409, 409, 416, 416, 424, 424, 434, 434, 446, 446, 455, 455, 459, 459, 478, 478, 489, 489, 517, 517, 521, 521, 526, 526, 536, 536, 545, 545, 551, 551, 556, 556, 563, 563, 592, 592, 597, 597, 606, 606, 615, 615, 622, 622, 632, 632, 662, 662, 675, 675, 696, 696, 730, 730, 772, 772, 786, 786, 824, 824, 837, 837, 852, 852, 861, 861, 878, 878, 898, 898, 918, 918, 926, 926, 939, 939, 1000, 1000, 1010, 1010, 1016, 1016, 1038, 1038, 1048, 1048, 1080, 1080, 1093, 1093, 1105, 1105, 1118, 1118, 1135, 1135, 3407, 3407, 3415, 3415, 3421, 3421, 3449, 3449, 3485, 3485, 3529, 3529, 3598, 3598, 3602, 3602, 3643, 3643, 3652, 3652, 3736, 3736, 3746, 3746], "q = (1/2, 1/2, 1/2)": [80, 80, 97, 97, 139, 139, 160, 160, 200, 200, 202, 202, 246, 246, 249, 249, 262, 262, 265, 265, 270, 270, 270, 270, 275, 275, 285, 285, 290, 290, 303, 303, 309, 309, 322, 322, 327, 327, 329, 329, 366, 366, 380, 380, 402, 402, 408, 408, 418, 418, 420, 420, 437, 437, 438, 438, 464, 464, 470, 470, 478, 478, 492, 492, 493, 493, 514, 514, 515, 515, 523, 523, 537, 537, 538, 538, 546, 546, 556, 556, 560, 560, 563, 563, 589, 589, 595, 595, 620, 620, 626, 626, 639, 639, 649, 649, 680, 680, 682, 682, 729, 729, 788, 788, 790, 790, 829, 829, 843, 843, 848, 848, 860, 860, 885, 885, 892, 892, 913, 913, 927, 927, 947, 947, 1008, 1008, 1011, 1011, 1027, 1027, 1030, 1030, 1070, 1070, 1084, 1084, 1091, 1091, 1112, 1112, 1120, 1120, 1128, 1128, 3411, 3411, 3412, 3412, 3431, 3431, 3437, 3437, 3486, 3486, 3496, 3496, 3599, 3599, 3617, 3617, 3644, 3644, 3652, 3652, 3736, 3736, 3740, 3740], "q = (1/2, 0, 0)": [81, 85, 102, 102, 116, 124, 127, 129, 146, 147, 148, 155, 228, 233, 237, 238, 243, 243, 248, 256, 262, 262, 268, 273, 281, 284, 289, 291, 308, 315, 326, 328, 346, 351, 356, 362, 365, 367, 368, 370, 378, 379, 380, 382, 387, 394, 394, 398, 408, 410, 419, 422, 423, 424, 426, 433, 446, 450, 453, 456, 456, 460, 475, 480, 483, 504, 506, 508, 515, 519, 520, 523, 537, 539, 543, 545, 551, 555, 558, 558, 580, 588, 591, 592, 594, 596, 611, 612, 614, 622, 624, 627, 634, 634, 640, 646, 653, 682, 687, 712, 722, 739, 758, 760, 788, 817, 819, 827, 836, 841, 842, 849, 857, 867, 880, 882, 894, 909, 912, 918, 926, 927, 933, 948, 998, 999, 1008, 1012, 1016, 1019, 1038, 1044, 1046, 1047, 1074, 1086, 1088, 1092, 1101, 1103, 1109, 1111, 1130, 1138, 3407, 3407, 3416, 3417, 3430, 3431, 3449, 3451, 3508, 3510, 3514, 3516, 3598, 3598, 3601, 3602, 3643, 3643, 3650, 3652, 3736, 3736, 3745, 3745], "q = (1/2, 1/2, 0)": [84, 84, 103, 103, 162, 162, 171, 171, 175, 175, 195, 195, 240, 240, 252, 252, 258, 258, 262, 262, 270, 270, 271, 271, 281, 281, 287, 287, 293, 293, 300, 300, 311, 311, 320, 320, 326, 326, 330, 330, 376, 376, 381, 381, 403, 403, 407, 407, 417, 417, 420, 420, 432, 432, 442, 442, 464, 464, 468, 468, 479, 479, 488, 488, 494, 494, 510, 510, 523, 523, 525, 525, 530, 530, 537, 537, 549, 549, 554, 554, 557, 557, 577, 577, 593, 593, 597, 597, 612, 612, 631, 631, 635, 635, 646, 646, 671, 671, 676, 676, 733, 733, 774, 774, 816, 816, 829, 829, 840, 840, 858, 858, 863, 863, 876, 876, 892, 892, 902, 902, 934, 934, 946, 946, 1008, 1008, 1011, 1011, 1026, 1026, 1031, 1031, 1075, 1075, 1078, 1078, 1090, 1090, 1111, 1111, 1121, 1121, 1126, 1126, 3414, 3414, 3415, 3415, 3432, 3432, 3434, 3434, 3488, 3488, 3493, 3493, 3599, 3599, 3617, 3617, 3644, 3644, 3652, 3652, 3736, 3736, 3740, 3740], "q = (0, 1/2, 0)": [108, 108, 153, 153, 162, 162, 182, 182, 186, 186, 198, 198, 199, 199, 220, 220, 231, 231, 258, 258, 262, 262, 267, 267, 280, 280, 286, 286, 292, 292, 307, 307, 309, 309, 314, 314, 366, 366, 374, 374, 380, 380, 385, 385, 388, 388, 399, 399, 405, 405, 409, 409, 431, 431, 441, 441, 456, 456, 472, 472, 475, 475, 490, 490, 500, 500, 504, 504, 517, 517, 525, 525, 535, 535, 544, 544, 547, 547, 559, 559, 566, 566, 566, 566, 578, 578, 598, 598, 626, 626, 630, 630, 636, 636, 642, 642, 673, 673, 689, 689, 729, 729, 777, 777, 805, 805, 829, 829, 840, 840, 844, 844, 872, 872, 881, 881, 895, 895, 914, 914, 929, 929, 941, 941, 997, 997, 1007, 1007, 1034, 1034, 1038, 1038, 1070, 1070, 1086, 1086, 1093, 1093, 1110, 1110, 1116, 1116, 1128, 1128, 3410, 3410, 3413, 3413, 3430, 3430, 3438, 3438, 3485, 3485, 3498, 3498, 3599, 3599, 3619, 3619, 3644, 3644, 3651, 3651, 3736, 3736, 3739, 3739], "q = (0, 1/2, 1/2)": [137, 137, 152, 152, 165, 165, 166, 166, 192, 192, 193, 193, 204, 204, 211, 211, 234, 234, 251, 251, 263, 263, 266, 266, 279, 279, 290, 290, 291, 291, 307, 307, 312, 312, 313, 313, 370, 370, 376, 376, 382, 382, 387, 387, 391, 391, 391, 391, 408, 408, 412, 412, 429, 429, 442, 442, 453, 453, 463, 463, 484, 484, 489, 489, 504, 504, 512, 512, 517, 517, 518, 518, 530, 530, 536, 536, 552, 552, 557, 557, 571, 571, 575, 575, 582, 582, 594, 594, 621, 621, 630, 630, 634, 634, 648, 648, 666, 666, 679, 679, 734, 734, 768, 768, 823, 823, 827, 827, 843, 843, 849, 849, 872, 872, 882, 882, 896, 896, 899, 899, 930, 930, 942, 942, 1002, 1002, 1003, 1003, 1036, 1036, 1036, 1036, 1076, 1076, 1080, 1080, 1099, 1099, 1099, 1099, 1119, 1119, 1126, 1126, 3415, 3415, 3415, 3415, 3432, 3432, 3434, 3434, 3489, 3489, 3494, 3494, 3600, 3600, 3619, 3619, 3644, 3644, 3651, 3651, 3735, 3735, 3739, 3739]}, "dispersion_cm-1": {"(ζ, 0, 0)": {"ζ = 0": [0, 0, 0, 42, 44, 117, 123, 147, 158, 180, 194, 212, 241, 245, 247, 251, 253, "…", 3652, 3735, 3736, 3743, 3744], "ζ = 1/4*": [48, 60, 66, 77, 82, 107, 118, 130, 160, 171, 194, 210, 213, 221, 243, "…", 3652, 3736, 3736, 3744, 3744], "ζ = 1/2": [81, 85, 102, 103, 116, 124, 127, 129, 146, 147, 148, 155, 228, 233, 237, "…", 3652, 3736, 3736, 3745, 3745]}, "(0, ζ, 0)": {"ζ = 0": [0, 0, 0, 42, 44, 117, 123, 147, 158, 180, 194, 211, 241, 245, 247, 251, 251, "…", 3653, 3735, 3736, 3740, 3743], "ζ = 1/4*": [42, 83, 91, 118, 127, 143, 157, 174, 178, 186, 201, 207, 219, 222, 231, "…", 3653, 3735, 3736, 3739, 3741], "ζ = 1/2": [108, 108, 153, 153, 162, 162, 182, 182, 186, 186, 198, 198, 199, 199, 220, 220, 231, 231, 258, 258, 262, 262, 267, 267, 280, 280, 286, 286, 292, 292, "…", 3619, 3619, 3644, 3644, 3651, 3651, 3736, 3736, 3739, 3739]}, "(0, 0, ζ)": {"ζ = 0": [0, 0, 0, 42, 44, 117, 123, 147, 158, 180, 194, 213, 241, 245, 247, 251, 252, "…", 3647, 3735, 3736, 3740, 3743], "ζ = 1/4*": [15, 17, 38, 41, 65, 122, 124, 149, 160, 172, 186, 204, 242, 244, 246, "…", 3647, 3736, 3736, 3740, 3742], "ζ = 1/2": [29, 29, 31, 31, 121, 121, 126, 126, 168, 168, 186, 186, 242, 242, 248, 248, 251, 251, 257, 257, 273, 273, 276, 276, 290, 290, 292, 292, 293, 293, "…", 3601, 3601, 3643, 3643, 3647, 3647, 3736, 3736, 3741, 3741]}}, "density_of_states": {"bin_width_cm-1": 200, "percent_of_modes": [7, 21, 24, 11, 12, 11, 0, 0, 0, 0, 0, 0, 0, 0, 0, 0, 0, 8, 6]}, "mean_frequency_cm-1": 1001, "mean_frequency_by_element_cm-1": {"Al": 431, "O": 487, "H": 1704}, "debye_temperature_of_the_mean_frequency_K": 1919, "widest_gap_cm-1": 2268, "branch_groups": [{"branches": 124, "range_cm-1": [0, 949], "kinetic_energy_percent": {"O": 56, "H": 25, "Al": 19}}, {"branches": 20, "range_cm-1": [966, 1138], "kinetic_energy_percent": {"H": 92}}, {"branches": 8, "range_cm-1": [3406, 3457], "kinetic_energy_percent": {"H": 94}}, {"branches": 4, "range_cm-1": [3482, 3577], "kinetic_energy_percent": {"H": 94}}, {"branches": 4, "range_cm-1": [3597, 3619], "kinetic_energy_percent": {"H": 94}}, {"branches": 4, "range_cm-1": [3643, 3654], "kinetic_energy_percent": {"H": 94}}, {"branches": 4, "range_cm-1": [3735, 3748], "kinetic_energy_percent": {"H": 94}}], "zero_point_energy_meV_per_atom": 186.1, "vibrational_free_energy_meV_per_atom": {"50 K": 186, "100 K": 186, "200 K": 182, "298 K": 175, "600 K": 129, "1000 K": 25}, "vibrational_entropy_J_per_K_mol_atoms": {"50 K": 0.3, "100 K": 1.4, "200 K": 5.1, "298 K": 9.1, "600 K": 19.8, "1000 K": 29.7}, "isochoric_heat_capacity_J_per_K_mol_atoms": {"50 K": 0.7, "100 K": 2.9, "200 K": 8.2, "298 K": 12.2, "600 K": 17.9, "1000 K": 20.5}, "isochoric_specific_heat_at_298_K_J_per_g_K": 1.09, "mean_on_site_force_constant_N_per_m": {"Al": 363, "O": 438, "H": 268}, "rms_displacement_along_one_axis_at_298_K_Å": null, "rms_displacement_along_one_axis_at_0_K_Å": null, "rms_displacement_by_axis_at_298_K_Å": null}, "measured": ["The measured standard entropy is 9.78 J/(K·mol of atoms), at 298.15 K, by adiabatic calorimetry (Hemingway et al., Journal of Research of the U.S. Geological Survey, 1977).", "A measured entropy includes any share of the spins and of the conduction electrons, and what expansion adds, which a value at a fixed volume leaves out.", "Measured: heat capacity 91.7 J/(mol K) (gibbsite, 298 K).", "Measured: heat capacity 93.03 J/(mol K) (gibbsite (hydrargillite), 298 K).", "Measured: heat capacity 44.49 cal/(mol K) for Al2O3(H2O)3, or 13.3 J/(K·mol of atoms) (gibbsite, 298 K).", "Measured: highest zone-centre phonon 3620 cm⁻¹ (gibbsite, powder, infrared spectroscopy).", "Measured: standard entropy 33.51 cal/(mol K) for Al2O3(H2O)3 (298 K).", "Measured: standard entropy 136.9 J/(mol K) for Al2O3(H2O)3 (298 K).", "Measured: standard entropy 68.4 J/(mol K) (gibbsite, 298 K)."], "structure": {"cell": {"a": 8.594, "b": 5.033, "c": 12.424, "beta": 129.73}, "sites": [["Al", "4e", 0.163, 0.0254, 0.4978], ["Al", "4e", 0.33, 0.5327, 0.4979], ["O", "4e", 0.0929, 0.7177, 0.393], ["O", "4e", 0.1061, 0.6361, 0.1061], ["O", "4e", 0.21, 0.2188, 0.3873], ["O", "4e", 0.2734, 0.152, 0.1047], ["O", "4e", 0.4117, 0.6329, 0.3916], ["O", "4e", 0.4275, 0.6439, 0.1038], ["H", "4e", -0.0036, 0.7209, 0.2908], ["H", "4e", 0.1759, 0.0531, 0.1043], ["H", "4e", 0.2038, 0.611, 0.2072], ["H", "4e", 0.2993, 0.1403, 0.3742], ["H", "4e", 0.4365, 0.6817, 0.8853], ["H", "4e", 0.4857, 0.1593, 0.2941]], "relaxed_in": "r²SCAN+rVV10", "starting_structure": "a measured one from the Crystallography Open Database"}, "ground_state": {"method": "r²SCAN+rVV10", "program": "dft", "energy_above_hull_meV_per_atom": 12, "magnetic_order": "none"}, "notes_on_the_results": {"notes": ["The zone's boundary is listed only where a wave doubles the cell. The softest mode there has 62% of its kinetic energy on O and 35% on Al, and moves the atoms mostly along a.", "A mode at Γ or on the zone's boundary is too soft, beside the calculation's noise, to be sure of its frequency or that it's real, so the displacements are unsettled and may be far off, and the sums at 50 to 200 K are less sure than the rest.", "The remaining notes are on the crystal's structure and ground state.", "The crystal lies 12 meV per atom above another structure of this formula, one from the Materials Project in space group P2_12_12_1."]}, "run_times": {"this_property": ["r²SCAN+rVV10 single point, 381 runs: from 12 s (56 atoms, 32 k-points) to 52 s (112 atoms, 16 k-points) on 16 vCPUs (Intel Xeon), summing to 3.0 h.", "r²SCAN DFPT permittivity and Born charges with their ground state (56 atoms, 24 k-points, further k-points of its own for the field's response): 32 s on 16 vCPUs (Intel Xeon).", "phonopy, phonon spectrum and thermal properties from given force constants (56 atoms): 22 s on 4 vCPUs (AMD EPYC).", "phonopy, phonon density of states from given force constants (56 atoms): 7 s on 4 vCPUs (AMD EPYC).", "phonopy, phonon dispersion from given force constants (56 atoms): 3 s on 4 vCPUs (AMD EPYC).", "Together these used 48 vCPU-hours."]}}